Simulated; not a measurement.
{"formula": "Ba4Tc3O10", "space_group": "I4/mmm", "property": "effective masses", "method": {"name": "r²SCAN without spin–orbit coupling or phonons, as the bare bands' conductivity masses, averaged over each edge's carriers at 300 K", "program": "The DFT code and BoltzTraP2 26.3.1", "known_error": "We have no test on magnets, whose masses depend strongly on the functional."}, "notes": ["A carrier's mass is the harmonic mean over directions.", "The distance to the next band is the least at one k-point, among the states within 0.1 eV of the edge.", "The moments are held in their order, which a real crystal may have lost at 300 K. Another order, even of nearly the same energy, can halve or double a heavy mass.", "Values are capped at 50 mₑ. A heavier mass is only rough, and the interpolation's noise can make it far too light.", "The remaining notes are on the crystal's structure and ground state.", "r²SCAN can choose the wrong magnetic order, or give one to a crystal that really has none."], "caution": "Some of these results are doubtful; see the notes after them.", "structure": {"cell": {"a": 4.032, "c": 29.551}, "sites": [["Ba", "4e", 0, 0, 0.2977], ["Ba", "4e", 0, 0, 0.4321], ["Tc", "2a", 0, 0, 0], ["Tc", "4e", 0, 0, 0.1378], ["O", "4c", 0, 0.5, 0], ["O", "4e", 0, 0, 0.0683], ["O", "4e", 0, 0, 0.2059], ["O", "8g", 0, 0.5, 0.1378]], "relaxed_in": "r²SCAN", "starting_structure": "a calculated one from the Alexandria database"}, "values": {"electron_mass_mₑ": 0.41, "electron_masses_by_direction_mₑ": {"in the ab plane": 0.28, "along c": 23}, "electron_density_of_states_mass_mₑ": 1.4, "effective_density_of_conduction_states_at_300_K_per_cm3": 4.2e+19, "distance_to_the_next_conduction_band_of_its_spin_eV": 0.0, "hole_mass_mₑ": 2.3, "hole_masses_by_direction_mₑ": {"in the ab plane": 1.5, "along c": "over 50"}, "hole_density_of_states_mass_mₑ": 3.0, "effective_density_of_valence_states_at_300_K_per_cm3": 1.3e+20, "distance_to_the_next_valence_band_of_its_spin_eV": 0.0}, "ground_state": {"method": "r²SCAN", "program": "dft", "energy_above_hull_meV_per_atom": 0, "magnetic_order": "antiferromagnetic"}, "notes_on_the_results": {"notes": ["Two bands of one spin meet at the conduction bottom, to within 5 meV.", "Holes: 1.54 mₑ in the ab plane and 56 along c, with a harmonic mean of 2.28. Their density-of-states mass, with all bands and valleys, is 2.96 mₑ. At the edge's own wavevector, the next band of its spin lies 0.13 eV lower. Among the states within 0.1 eV of the edge, that vertical distance falls to zero.", "The gap of these bands, 1.43 eV, is well under HSE06's, 2.73, so a light band's mass is probably too light.", "The magnetic cell is twice as large as the crystal's primitive cell. That folds the bands, so the next band can be the same one, brought from another wavevector.", "The remaining notes are on the crystal's structure and ground state.", "Without a U, the gap in r²SCAN of a compound with moments on an open d shell can be several times too narrow."]}, "run_times": {"this_property": ["r²SCAN single point with band energies, 7 runs (34 atoms, 80 k-points, spin-polarised): from 24 s (bands at 2 k-points) to 5.0 min (bands at 320 k-points) on 16 vCPUs, summing to 16 min.", "BoltzTraP2, band interpolation and Boltzmann transport (34 atoms, 30 bands, 621 irreducible k-points): 18 s on 4 vCPUs (AMD EPYC).", "Together these used 4.2 vCPU-hours."]}}